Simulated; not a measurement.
{"formula": "CrVF6", "space_group": "R-3", "property": "relaxed structure and formation energy", "method": {"name": "r²SCAN+U (U = 1 eV on Cr and 1 eV on V)", "program": "dft", "known_error": "On oxides and halides with a U in our tests, it missed measured formation enthalpies by 0.03 eV per atom and volumes by 1% on average. Its competing phases and elements may have used one too. Put on one zero, their energies agreed within 0.13 meV per atom in nine of ten, but about one magnetic run in fifty ended in another state."}, "notes": ["A learned potential took the relaxation's first steps, and DFT finished it. No distortion of lower symmetry was looked for, except any that an order of spins or orbitals brings, so the crystal may be unstable against one.", "The hull is built from a list of measured and predicted phases of these elements, in the same method. Most of those were relaxed by a learned potential and then loosely by DFT, which in a few left the potential's cell as it was.", "The energies of the metals with a U, and of O₂, F₂ and Cl₂, each have a shift that is fitted to measured formation enthalpies.", "In our tests on fluorides of Cr and Co, the method favoured the metal's higher valence by about 0.2 eV per metal atom, which bears on the energy above the hull.", "The formation energy is relative to Cr's fitted energy, V's fitted energy and F₂'s fitted energy.", "In our tests on five chlorides and bromides, the gap in r²SCAN with a U was up to 1.5 eV too narrow. We have tested no fluoride, whose gap may be several eV too narrow.", "r²SCAN+U can choose the wrong magnetic order, or give one to a crystal that really has none."], "caution": "Some of these results are doubtful; see the notes after them.", "values": {"formation_energy_eV_per_atom": -3.121, "energy_above_hull_meV_per_atom": 0, "band_gap_eV": 1.83, "gap_is_direct": false, "least_direct_gap_eV": 1.86, "density_g_per_cm3": 3.75, "volume_Å3_per_atom": 12.0, "magnetic_order": "ferromagnetic", "kind_of_order_is_decided_in_this_method": true, "net_moment_μB_per_formula_unit": 5.0, "dimensions_of_bonding": 3, "is_polar": false, "nearest_neighbours_Å": {"Cr–F": 1.91, "V–F": 1.94}, "neighbours": {"Cr": "6 F at 1.91 Å [CrF₆ octahedron]", "V": "6 F at 1.94 Å [VF₆ octahedron]", "F": "1 Cr at 1.91 Å and 1 V at 1.94 Å (Cr–F–V 142°)"}, "shortest_distances_of_other_pairs_Å": {"Cr–V": 3.64}, "lowest_mixture_of_other_formulas": [{"formula": "CrF3", "space_group": "R-3c", "share_of_atoms": 0.5, "formation_energy_eV_per_atom": -3.044, "structure_is_from": "the Materials Project"}, {"formula": "VF3", "space_group": "R-3c", "share_of_atoms": 0.5, "formation_energy_eV_per_atom": -3.192}], "energy_above_that_mixture_meV_per_atom": -3}, "structure": {"cell": {"a": 4.985, "c": 13.385}, "sites": [["Cr", "3a", 0, 0, 0], ["V", "3b", 0, 0, 0.5], ["F", "18f", 0.002, 0.3743, 0.749]], "relaxed_in": "r²SCAN+U (U = 1 eV on Cr and 1 eV on V)", "before_relaxation": {"source": "a calculated one from the Alexandria database", "space_group": "R-3", "cell": {"a": 5.134, "c": 13.638}, "sites": [["Cr", "3a", 0, 0, 0], ["V", "3b", 0, 0, 0.5], ["F", "18f", 0.0015, 0.3839, 0.7491]]}}, "notes_on_the_results": {"notes": ["Through its 6 F, Cr shares corners with 6 V. Through its 6 F, V shares corners with 6 Cr.", "Another structure of this formula, one built by analogy in space group Fm-3m, lies 28 meV per atom above the crystal.", "The relaxed crystal is itself among the listed phases, one from Alexandria.", "Occupations of the d shells' natural orbitals, out of 1 for each spin, with U = 1 eV on Cr and 1 eV on V: Cr, majority 0.97 × 3, 0.24 × 2 and minority 0.19 × 2, 0.08 × 3; V, majority 0.98 × 2, 0.19 × 2, 0.13 and minority 0.17 × 2, 0.09, 0.07 × 2.", "The electrons with a U may settle in several states, and this is the lowest that a search found in this cell.", "The band gap is indirect, from a point near k = (0.11, 0.11, 0.83) to the zone-boundary point k = (0.5, 0, 0.5). Both edges of the gap belong to the majority spin. The least direct gap within one spin lies at a point near k = (0.18, 0.05, 0.96). Here k is in the reciprocal axes of the conventional cell."]}, "run_times": {"relaxation_and_ground_state": ["The learned potential PET-OMat, first guess at the structure, which DFT may not use (8 atoms): 13 s on 4 vCPUs (Intel Xeon).", "r²SCAN+U single point, 12 runs: from 5 s (8 atoms, 4×4×4 k-mesh, light settings) to 19 s (8 atoms, 8×8×8 k-mesh, spin-polarised) on 4 vCPUs (AMD EPYC), summing to 1.9 min.", "r²SCAN+U single point, 5 runs (spin-polarised): from 10 s (32 atoms, 16 k-points, light settings) to 76 s (32 atoms, 128 k-points) on 16 vCPUs (AMD EPYC), summing to 2.4 min.", "r²SCAN+U search for the lowest filling of the orbitals, 2 runs (8 atoms, 3×3×3 k-mesh, spin-polarised, light settings): 5 to 18 s each on 4 vCPUs (AMD EPYC).", "r²SCAN+U relaxation (8 atoms, 98 k-points, spin-polarised, 7 steps): 15 s on 4 vCPUs (AMD EPYC).", "r²SCAN+U relaxation, 2 runs (spin-polarised): 45 s (16 atoms, 256 k-points, 6 steps) and 67 s (32 atoms, 128 k-points, 5 steps) on 16 vCPUs (AMD EPYC).", "r²SCAN+U single point with band energies, 2 runs (8 atoms, 8×8×8 k-mesh, spin-polarised): 10 s (bands at 114 k-points) and 11 s (bands at 38 k-points) on 16 vCPUs (AMD EPYC).", "Together these used 84 vCPU-minutes."]}}